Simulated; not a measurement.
{"what": "the Al 2p and O 1s XPS lines at a defect", "defect": "Al in place of Hf", "place": "3.4 Å from the electrode's outer plane at interface 1, in the monoclinic HfO₂", "stack": "monoclinic HfO₂(010) between TiN(001) electrodes with 7.5 more O per nm²", "series": ["XPS lines: Impurities in place of the oxide's cation at interface 1, in a stack of monoclinic HfO₂(010) between TiN(001) electrodes with 7.5 more O per nm², by the element", "XPS lines: Al in place of the oxide's cation at the interface, for monoclinic HfO₂ between electrodes, by the electrode"], "model": "The clean cell has 304 atoms and an area of 107 Å², with sides of 10.6 and 10.7 Å. It repeats the electrode and the oxide with no vacuum, so it's a shorted capacitor with two interfaces, whose outer planes of metal are 21.9 Å apart. The electrode is 5 atomic planes of rock-salt TiN(001). It's strained by +2.5% and −3.0% in the plane, to fit the oxide, which has r²SCAN's lattice. The oxide has 8 O atoms beyond its formula for each interface. From interface 1 to 2, its planes of 8 cations have 16, 16, 16, 16, 16, 16, 16 and 16 O atoms before, between and after them. The learned potential PET-MAD annealed its faces from 2200 K, with springs that kept the electrode whole and the layers from mixing. r²SCAN took the lowest of 3 such stacks, tried 14 local disturbances on it (none of the last round lowered it by over 0.06 eV), and relaxed its atoms and period. It is one model, and a real interface has many structures.", "method": "XPS binding energies by ΔSCF in VASP 6.6.1, with plane waves to 420 eV and PAW potentials, in the meta-GGA r²SCAN, the meta-GGA LAK and the GGA PBEsol, each self-consistent. A binding energy is the total energy with one core electron taken from one atom, less the ground state's, with the atoms held. The valence electrons relax about the hole. The hole is spherical and has no spin, and the other core electrons are frozen, so there are no multiplets, spin–orbit splittings, satellites or widths. The structures were relaxed beforehand in our DFT code's r²SCAN. The runs have the one k-point (¼, ¼, 0), 0.2 eV of Gaussian smearing and no spin. The electron goes to the Fermi level, so the cell stays neutral. The hole's periodic images are removed by this study's own model of a Gaussian charge between grounded plates, with the oxide's calculated optical permittivity. The metal's electrons screen the hole, partly on its own atom, whose gain is counted in the bands within about 1 eV of the Fermi level. Holes are made only in the metal and within about 5.5 Å of it, since in so small a cell a further one and its images can pull the oxide's conduction band down to the Fermi level. The defect has the lowest form that a search found near its site, from starts that were built by rule or proposed by learned potentials. It's named as it was built, and its bonds show what it became. Only a few of the added and near atoms have a hole. Most near ones were picked for a bond to an added atom or for the largest change of their potential in our DFT code, so they aren't typical. The Fermi level sets its charge. Its own images are removed by that model too, with the static permittivity and a charge that is fitted to the far atoms' levels. The PAW files are Al_GW, Hf_sv_GW, N, O and Ti_sv. Where mixing didn't settle, a run went on by direct minimisation, and any error from FEXCP is that first try's.", "known_errors": "Against measurements, this study's HSE06 values (r²SCAN's at metals) were off on average by 0.32 eV (28.4%) in 55 shifts of atoms at interfaces or defects (with the right sign in 50 of the 51 of 0.3 eV or more), 0.33 eV (12.1%) in 16 shifts between layers (with the right sign in 16 of the 16 of 0.3 eV or more) and 0.42 eV (42% of a typical shift of 1 eV) in 38 lines counted from another element's or from a metal's Fermi level. Our marks are 25% with nine right signs in ten for each of the first two groups, and 0.5 eV for the third. By those, the first misses. Without GeO₂'s values, whose miss led us to change Ge's PAW file, the first group was 0.29 eV (26.6%) off, and the first misses. 49 more measured values have no calculated one. A measured peak's assignment to a bonding is itself often inferred, and some were measured on another shell, as Ga's and Ge's 3d. Of the shifts in the first two groups, O's 12 were 0.50 eV (32.1%) off. As a test of the frozen core, HSE06's shifts between gas molecules were set against all-electron ΔSCF in PySCF: Al 2p was, on average over 2 shifts, 0.15 eV (12%) off; O 1s was, on average over 15 shifts, 0.02 eV (1%) off. The oxide's binding energies include this model's interface dipole, and are probably too high: against 18 measurements, such stacks' barriers for electrons in our DFT code's HSE06 were 0.8 eV off on average (25%) with oxidised interfaces and 1.3 eV (42%) with stoichiometric ones, mostly too low. In r²SCAN, in two stacks on Ru, a 4 × 4 mesh of k-points lowered the metal's line by 0.12 to 0.13 eV, which can be most of a metal atom's shift, and six of the oxide's by up to 0.06 eV (6% of a shift of 1 eV). In four stacks, twice the area moved eight of the oxide's lines by −0.07 to +0.12 eV. It raised most those whose hole draws part of an electron into the oxide, as happens where the barrier is low. ", "conventions": "A shift is positive where the binding energy is higher, and counts from a layer's mean line in the clean stack: O 1s from that of the monoclinic HfO₂(010). A mean line is that of the layer's regular inner atoms, with their mean initial state and the mean screening of up to three of them. In the oxide they are those 3 to 5.5 Å from the metal, which screens them more than it would a thick film, and so unevenly that this zero is uncertain by a few tenths of an eV. A shift's initial-state part is that of the core's Kohn–Sham level in the ground state, and its final-state part is the rest, which comes from how the hole is screened. Each binding energy is calculated as a difference from the same line in a gas, and put on an absolute scale by the measured Al 2p at 79.33 eV in Al(C₅H₇O₂)₃ (as given in Schaaf, Lawrence Berkeley Laboratory preprint LBL-4176, 1975, on an old scale that is probably about 0.2 eV low) and O 1s at 539.9 eV in H₂O (as given in Huang, J. Chem. Theory Comput., 20, 7990, 2024). A shift uses no measured value. Bader charges are our DFT code's, in r²SCAN, without the hole. Atoms keep their numbers in the clean stack. A depth counts from the plane that divides two layers, which an interface's own atoms can lie on either side of. Added atoms follow the last. A change is an atom's binding energy with the defect, less its own in the clean stack. Places in Å count from the defect's centre, with z across the layers.", "mean_lines_of_the_clean_stack": [{"line": "O 1s", "layer": "monoclinic HfO₂(010)", "inner_atoms": 32, "of_which_a_hole_counts_in_the_mean": 3, "shift_eV": "the zero", "O 1s binding energy from the Fermi level, eV": {"r²SCAN": 530.64, "LAK": 530.63, "PBEsol": 530.7}, "standard_deviation_of_their_initial_state_shifts_in_PBEsol_eV": 0.21, "part of the line that is screening by the other layers, in the continuum model, eV": -0.27}], "the_same_atoms_in_the_clean_stack": [{"atom": "O124", "place": "2.1 Å into the monoclinic HfO₂(010) from the electrode's outer plane at interface 1", "bonds_angstrom": {"Ti112": 2.046, "Ti119": 2.137, "Hf130": 2.168, "Hf135": 2.178}, "bader_charge": -1.26, "O 1s shift, eV": {"r²SCAN": -0.88, "LAK": -0.92, "PBEsol": -0.79}, "parts_of_PBEsol's_shift_eV": {"initial_state": -0.18, "final_state": -0.61}, "O 1s binding energy from the Fermi level, eV": {"r²SCAN": 529.76, "LAK": 529.71, "PBEsol": 529.91}, "its_gain_of_electrons_with_the_hole_in_r²SCAN": 0.0}, {"atom": "O146", "place": "4.6 Å into the monoclinic HfO₂(010) from the electrode's outer plane at interface 1", "bonds_angstrom": {"Hf136": 2.07, "Hf158": 2.076, "Hf156": 2.113}, "bond_angles_degrees": [103, 109, 113], "bader_charge": -1.34, "O 1s shift, eV": {"r²SCAN": -0.13, "LAK": -0.13, "PBEsol": -0.12}, "parts_of_PBEsol's_shift_eV": {"initial_state": -0.15, "final_state": 0.03}, "O 1s binding energy from the Fermi level, eV": {"r²SCAN": 530.51, "LAK": 530.5, "PBEsol": 530.57}, "its_gain_of_electrons_with_the_hole_in_r²SCAN": 0.0}], "with_the_defect": [{"place": "3.4 Å into the monoclinic HfO₂(010) from the electrode's outer plane at interface 1", "new_bonds_angstrom": {"N99–Ti103": 2.46, "N100–Ti103": 2.25, "O126–Al305": 1.82, "O138–Al305": 1.82, "O142–Al305": 1.86, "O146–Al305": 1.87, "O293–Al305": 1.87}, "broken_bonds_angstrom": {"N100–Ti112": 2.86}, "atoms_with_a_hole": [{"atom": "Al305", "which": "added", "place": "3.4 Å into the monoclinic HfO₂(010) from the electrode's outer plane at interface 1", "bonds_angstrom": {"O126": 1.818, "O138": 1.825, "O142": 1.859, "O293": 1.866, "O146": 1.868}, "bader_charge": 2.59, "Al 2p binding energy from the Fermi level, eV": {"r²SCAN": 74.32, "LAK": 74.37, "PBEsol": 74.25}, "its_gain_of_electrons_with_the_hole_in_r²SCAN": 0.0}, {"atom": "O124", "which": "3.0 Å from the defect's centre", "place": "2.1 Å into the monoclinic HfO₂(010) from the electrode's outer plane at interface 1", "bonds_angstrom": {"Ti112": 1.734, "Hf135": 2.095, "Ti119": 2.194}, "bond_angles_degrees": [94, 96, 162], "bader_charge": -1.11, "O 1s shift, eV": {"r²SCAN": -0.85, "LAK": -0.89, "PBEsol": -0.75}, "parts_of_PBEsol's_shift_eV": {"initial_state": 0.05, "final_state": -0.8}, "O 1s binding energy from the Fermi level, eV": {"r²SCAN": 529.79, "LAK": 529.74, "PBEsol": 529.94}, "its_gain_of_electrons_with_the_hole_in_r²SCAN": 0.0, "change_eV": {"r²SCAN": 0.04, "LAK": 0.03, "PBEsol": 0.03}, "parts_of_PBEsol's_change_eV": {"initial_state": 0.23, "final_state": -0.2}}, {"atom": "O146", "which": "bonded to the added Al", "place": "4.4 Å into the monoclinic HfO₂(010) from the electrode's outer plane at interface 1", "bonds_angstrom": {"Al305": 1.868, "Hf158": 2.179, "Hf136": 2.206, "Hf156": 2.212}, "bader_charge": -1.49, "O 1s shift, eV": {"r²SCAN": 0.44, "LAK": 0.43, "PBEsol": 0.41}, "parts_of_PBEsol's_shift_eV": {"initial_state": 0.22, "final_state": 0.19}, "O 1s binding energy from the Fermi level, eV": {"r²SCAN": 531.08, "LAK": 531.06, "PBEsol": 531.11}, "its_gain_of_electrons_with_the_hole_in_r²SCAN": 0.0, "change_eV": {"r²SCAN": 0.57, "LAK": 0.56, "PBEsol": 0.53}, "parts_of_PBEsol's_change_eV": {"initial_state": 0.37, "final_state": 0.16}}], "near_atoms_angstrom": {"Al305": [0.0, 0.0, 0.0], "O126": [0.87, 0.96, -1.28], "O138": [0.16, 1.57, 0.92], "O142": [-1.28, -0.84, 1.05], "O293": [-0.31, -1.18, -1.41], "O146": [1.27, -0.92, 1.01], "O296": [2.14, -1.24, -1.69], "O124": [-2.61, -0.57, -1.37], "Ti118": [1.0, -0.08, -2.86], "Hf134": [1.66, 2.6, -0.25], "Hf156": [-0.08, -2.31, 2.08], "O292": [-1.92, 1.98, -1.58], "O149": [-2.57, 1.69, 1.33], "O150": [2.89, 1.47, 1.06], "Hf135": [-2.73, -2.08, 0.08], "Hf136": [2.56, -2.37, -0.05], "Ti119": [-1.38, -1.69, -2.8]}, "PBEsol's initial-state changes of the near atoms' lines, with no hole, eV": {"O126 1s": -0.21, "O138 1s": -0.23, "O142 1s": -0.11, "O293 1s": 0.0, "O146 1s": 0.37, "O296 1s": -0.04, "O124 1s": 0.23, "Ti118 2p": 0.02, "Hf134 4f": -0.06, "Hf156 4f": 0.1, "O292 1s": -0.32, "O149 1s": -0.43, "O150 1s": -0.01, "Hf135 4f": -0.12, "Hf136 4f": -0.02, "Ti119 2p": -0.01}}], "agreement_of_the_functionals_on_the_changes": {"margin": 0.1, "all methods": {"on_each_atom's_sign": {"agree": 1, "disagree": 0, "too_close_to_tell": 1}, "on_each_pair's_order": {"agree": 1, "disagree": 0}}, "LAK against r²SCAN": {"on_each_atom's_sign": {"agree": 1, "disagree": 0, "too_close_to_tell": 1}, "on_each_pair's_order": {"agree": 1, "disagree": 0}, "mean_difference": -0.01, "mean_absolute_difference_as_percent_of_the_mean_size": 3.3, "mean_absolute_difference_in_changes_between_atoms_as_percent_of_their_mean_size": 0.0}, "PBEsol against r²SCAN": {"on_each_atom's_sign": {"agree": 1, "disagree": 0, "too_close_to_tell": 1}, "on_each_pair's_order": {"agree": 1, "disagree": 0}, "mean_difference": -0.025, "mean_absolute_difference_as_percent_of_the_mean_size": 8.2, "mean_absolute_difference_in_changes_between_atoms_as_percent_of_their_mean_size": 5.7}}, "median minutes for one hole on 32 CPUs, with each functional starting from the last one's orbitals": {"PBEsol": 14.0, "r²SCAN": 10.3, "LAK": 12.8}, "run_times": ["single points of the ground state in VASP, in PBEsol, then r²SCAN, then LAK, 2 runs (304 atoms): 1,535 to 3,505 s each on 32 vCPUs (AMD EPYC).", "single points with a core hole in VASP, in PBEsol, then r²SCAN, then LAK, 8 runs (304 atoms): 1,310 to 2,855 s each on 32 vCPUs (AMD EPYC, Intel Xeon)."]}